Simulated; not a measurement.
{"formula": "CaIn2Bi", "space_group": "I-4m2", "property": "Bader charges", "method": {"name": "r²SCAN+rVV10, with Bader's analysis of the density", "program": "our DFT code", "known_error": "In our tests on over 100 crystals, our DFT code's and VASP's mean charges of an element differed by 0.01 e in the median, and by about 0.3 e at most, in perchlorates, where our DFT code's match a calculation with all the electrons."}, "notes": ["Sites are numbered by element in the order of the structure's list, and are given only where an element's atoms differ by 0.05 e or more.", "A Bader charge is not an oxidation state: in a salt it's usually smaller, and in an alloy it also counts how the atoms share the space.", "Our own script averages the atoms' charges, and gives any maximum of the density on a bond between two like atoms of a non-metal or metalloid to those atoms.", "Electrons between the atoms, as in an electride, count as an atom's unless the density has a maximum there.", "The values leave out spin–orbit coupling."], "caution": "The crystal's structure or ground state is in some doubt; see the notes after the results.", "structure": {"cell": {"a": 4.725, "c": 9.856}, "sites": [["Ca", "2a", 0, 0, 0], ["In", "2b", 0, 0, 0.5], ["In", "2c", 0, 0.5, 0.25], ["Bi", "2d", 0, 0.5, 0.75]], "relaxed_in": "r²SCAN+rVV10", "starting_structure": "a calculated one from the Alexandria database"}, "values": {"mean_charges_e": {"Ca": 1.33, "In": -0.26, "Bi": -0.8}, "charges_of_unlike_sites_e": {"In1": -0.22, "In2": -0.31}, "mean_basin_volumes_Å3": {"Ca": 15.0, "In": 29.4, "Bi": 36.2}}, "ground_state": {"method": "r²SCAN+rVV10", "program": "our DFT code", "energy_above_hull_meV_per_atom": 82, "magnetic_order": "none"}, "notes_on_the_results": {"notes": ["The remaining notes are on the crystal's structure and ground state.", "Another structure of this formula, one from Alexandria in space group P4/mmm, lies 41 meV per atom below the crystal."]}, "run_times": {"this_property": ["Our DFT code, r²SCAN+rVV10 single point with Bader charges (4 atoms, 2,025 k-points): 53 s on 4 vCPUs (Intel Xeon)."]}}